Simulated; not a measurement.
{"what": "Modifying a surface, as before an etch: added F, on bare Au(100)", "coverage": "12 F atoms in the cell, which is 8.9 per nm², or 3/4 for each (1×1) cell of the unreconstructed face", "series": "The coverage changes, through 1, 4, 8, 12, 16, 24 and 32 in the cell.", "method": "Plane-wave PAW DFT in our DFT code, with a smooth cutoff centred on 570 eV, a Γ-centred 3×3 mesh, a dipole correction, and Gaussian smearing of 0.2 eV, extrapolated to zero. Slabs and gases were relaxed in r²SCAN+rVV10. RPBE and rev-vdW-DF2 are single points on the r²SCAN+rVV10 structures and lattice, and of those only rev-vdW-DF2 has dispersion. The cell keeps the untreated lattice, so a modified layer can be strained. Energies have no zero-point, thermal or spin–orbit terms, and none is a barrier. Each slab's energy had a search for lower electronic states, spin-polarised ones included. Each gas is the lowest of a few shapes, in each functional's own lowest spin, which needn't be the measured ground state.", "starting_surface": "Au₈₀, over 134.5 Å². The slab was cut from the bulk crystal, with 5 atomic layers. The lowest 2 are held at the bulk's places. It lacks any reconstruction that needs a larger cell or another number of atoms, which the real clean face can have.", "search": "Basin hopping with short anneals, on the learned potentials PET-MAD-XS and PET-MAD-S (1.6), which have no spin, tried 17,644 structures, with the added atoms on the surface, in its bonds and beneath it. From the lowest, 200 more were tried on another learned potential. The lowest structures on like materials, at a lower coverage (repeated at other sites), at a neighbouring coverage (after a further search) and with other added elements were also tried here, first on a learned potential. The surface's own atoms could move, but none was added or lost. A structure didn't count if a molecule had come off, if two like added atoms had bonded, if one lay among the held atoms, or if it stood over 6 Å above the starting top. DFT calculated 20 of them and relaxed 18, with PET-MAD-S choosing the optimiser's steps. DFT ranked them without spin, apart from the few that had a search for lower states. The lowest in this cell needn't be the real surface's form, nor one that it can reach.", "known_errors": "This kind's check against measurements passed for structures, and missed for energies and levels. In r²SCAN+rVV10, 25 bond lengths of adatoms on metals, Si and Ge were off by a mean 1.3% (0.03 Å), and the commonest site was right in all 30 layers, though for I on Ni(100) the lowest structure was a rebuilt one, and not the measured overlayer. It overbound H, O, Cl and I on metals by a mean 12% of the bond to the free atom (0.41 eV in 14 cases, against a mark of 8%), and by 28% in the four with a halogen. On those 14, rev-vdW-DF2 erred by 12% and RPBE by 5%. They take the lowest calculated coverage, which can be below the measured one. In r²SCAN+rVV10, eight changes of a work function, ionisation energy or electron affinity were off by a mean 38% (0.51 eV, against a mark of 25%), and 11 of 12 measured signs were right. The largest error was 87% (2.6 eV), for O on diamond, where the search found a rebuilt layer that the real surface needn't have. Against nine measured enthalpies of reactions among main-group gases, the bare electronic energies were off by a mean 2% (0.16 eV) in r²SCAN+rVV10, 8% in RPBE, 5% in rev-vdW-DF2 and 2% in HSE06. Against four of tungsten's fluorides, which also lack spin–orbit coupling, r²SCAN+rVV10 overbound by a mean 7% (0.9 eV). Removal energies haven't been checked against measurements, and aren't etch rates. They can jump by several eV between coverages, with how well the hole heals. Of about 1,600 whose remaining atoms another calculation also reached, a fifth were over 10% lower with the rest in its lowest known form. RPBE's removal energies can be far below the others'. In one test each on Si, TiN and HfO₂, relaxing the slabs in RPBE at its own volume raised them by 1, 5 and 19% (up to 0.65 eV), which closed under a fifth of that difference. A second search, twice as hard and from another seed, ended over 0.05 eV a cell above or below the first in 3 of 78 plain overlayers, and in 33 of 76 rebuilt layers. Those 33 differed by a median 3% of the mean reaction energy (0.04 eV), and four by over 10%. On the same structures and one k-point, VASP differed from our DFT code by a mean 0.7% in both 173 reaction energies (0.01 eV) and 100 removal energies (0.03 eV). Lower structures can still have been missed. A rebuilt layer's shift of levels depends on the structure that its search ended in, which all the methods share. In 76 such layers a second search moved it by a mean 22% (0.24 eV) in r²SCAN+rVV10, and by up to 2 eV, with a change of sign. It moved 78 plain overlayers' shifts by a mean 4%, and seven of those by 0.05 to 0.5 eV.", "lowest_structure_in_r²SCAN+rVV10": "Back bonds broken in the cell: 18. Added atoms that lie beneath a neighbour: 0. Atoms other than H, N, O, S and halogens that lie over 1.2 Å from the starting places that they best match: 3 Au (up to 1.9 Å; 3 lifted by over 1.5 Å, and at most 1.9).", "reaction_energies_eV (negative is downhill)": [{"reaction": "1/2 F₂(g) → F(surface)", "mean_from_the_starting_surface": {"r²SCAN+rVV10": -1.99, "RPBE": -1.5, "rev-vdW-DF2": -1.76}, "methods_on_its_sign": "they agree", "mean_from_8_to_12_in_the_cell": {"r²SCAN+rVV10": -1.72, "RPBE": -1.42, "rev-vdW-DF2": -1.56}}, {"reaction": "F(g) → F(surface)", "mean_from_the_starting_surface": {"r²SCAN+rVV10": -2.85, "RPBE": -2.48, "rev-vdW-DF2": -2.94}, "methods_on_its_sign": "they agree"}, {"reaction": "HF(g) → F(surface) + 1/2 H₂(g)", "mean_from_the_starting_surface": {"r²SCAN+rVV10": 0.83, "RPBE": 1.2, "rev-vdW-DF2": 0.95}, "methods_on_its_sign": "they agree"}], "taking_off_an_atom": {"about": "The energy to take one atom of the surface into the gas, alone or with ligands from within 5 Å. PET-MAD-S ranked up to 12 unlike atoms that have enough within that reach, mostly with only their own and the nearest others, and DFT relaxed what the easiest of those left behind. That had no further search, so each value is an upper bound on its reaction's energy in this cell. A lone atom was taken from a modified site. Bonds and moves are net changes, since a like atom can drop into the hole. Only these products were tried.", "from_this_surface": [{"leaves_as": "AuF₂(g)", "its_unpaired_electrons_in_r²SCAN+rVV10": 1, "energy_eV": {"r²SCAN+rVV10": 2.94, "RPBE": 1.08, "rev-vdW-DF2": 2.36}, "methods_on_the_sign": "they agree", "bonds_cut": {"Au–Au": 2}, "its_ligands": "It had 2 of its 2 ligands already.", "atoms_tried": 12, "largest_move_of_the_rest_Å": 0.81}, {"leaves_as": "AuF(g)", "its_unpaired_electrons_in_r²SCAN+rVV10": 0, "energy_eV": {"r²SCAN+rVV10": 3.32, "RPBE": 1.59, "rev-vdW-DF2": 2.78}, "methods_on_the_sign": "they agree", "bonds_cut": {"Au–Au": 2, "Au–F": 1}, "net_bonds_gained_by_the_rest": {"Au–F": 1, "Au–Au": -2}, "its_ligands": "It had 1 of its 1 ligand already.", "atoms_tried": 12, "largest_move_of_the_rest_Å": 1.12}, {"leaves_as": "AuF₃(g)", "its_unpaired_electrons_in_r²SCAN+rVV10": 0, "energy_eV": {"r²SCAN+rVV10": 3.83, "RPBE": 1.6, "rev-vdW-DF2": 3.14}, "methods_on_the_sign": "they agree", "bonds_cut": {"Au–F": 4, "Au–Au": 2}, "its_ligands": "It had 2 of its 3 ligands, and took 1 from other atoms.", "atoms_tried": 12, "largest_move_of_the_rest_Å": 0.3}], "from_the_starting_surface": [{"leaves_as": "Au(g)", "its_unpaired_electrons_in_r²SCAN+rVV10": 1, "energy_eV": {"r²SCAN+rVV10": 4.23, "RPBE": 2.85, "rev-vdW-DF2": 3.81}, "methods_on_the_sign": "they agree", "bonds_cut": {"Au–Au": 8}, "atoms_tried": 1, "largest_move_of_the_rest_Å": 0.12}]}, "the_modified_layer": {"about": "All in r²SCAN+rVV10, as means over each group. For the surface's own atoms, two numbers are the values before and after the modification. Bonds are judged by distance. A back bond joins two of the starting surface's atoms, other than H and terminal groups, and counts as broken once it's 25% longer or another atom has gone into it. ICOHP (more negative for a stronger covalent bond, and not a bond energy) and the bond order ICOBI come from our DFT code's own, still provisional projection, and compare only between bonds of the same elements. Bader's charges are left out where their basins are in doubt. Löwdin's depend on the projection, and show only trends.", "added_atoms": [{"atoms": "8 F, bonded to 2 Au", "height_over_those_Å": 1.17, "Bader_charge_e": -0.6, "Löwdin_charge_e": -0.58, "F–Au": {"length_Å": 2.18, "range_Å": [1.93, 2.42], "ICOHP_eV": -1.59, "ICOBI": 0.21}}, {"atoms": "4 F, bonded to 1 Au", "height_over_those_Å": 0.03, "Bader_charge_e": -0.58, "Löwdin_charge_e": -0.55, "F–Au": {"length_Å": 1.953, "range_Å": [1.93, 1.98], "ICOHP_eV": -3.13, "ICOBI": 0.42}}], "lowest_and_highest_added_atom_over_the_starting_top_Å": [1.03, 2.11], "mean_distance_to_the_nearest_like_added_atom_Å": {"F": 2.95}, "the_surface's_atoms": [{"atoms": "12 Au, bonded to 1 F of the added atoms", "rise_Å": -0.07, "Bader_charge_e": [-0.05, 0.27], "change_of_Löwdin_charge_e": 0.29, "back_bonds_an_atom": {"before": 8.0, "kept": 7.6, "broken": 0.4}, "kept_back_bonds": {"to": "Au", "length_Å": [2.891, 2.888], "ICOHP_eV": [-0.7, -0.71], "ICOBI": [0.114, 0.119]}}, {"atoms": "2 lifted Au, bonded to 2 F of the added atoms", "rise_Å": 1.53, "Bader_charge_e": [-0.04, 0.72], "change_of_Löwdin_charge_e": 0.64, "back_bonds_an_atom": {"before": 8.0, "kept": 2.0, "broken": 6.0}, "kept_back_bonds": {"to": "Au", "length_Å": [2.899, 2.772], "ICOHP_eV": [-0.83, -0.81], "ICOBI": [0.142, 0.137]}}, {"atoms": "1 lifted Au, bonded to 4 F of the added atoms", "rise_Å": 1.92, "Bader_charge_e": [-0.05, 1.48], "change_of_Löwdin_charge_e": 1.41, "back_bonds_an_atom": {"before": 8.0, "kept": 2.0, "broken": 6.0}, "kept_back_bonds": {"to": "Au", "length_Å": [2.9, 3.537], "ICOHP_eV": [-0.83, -0.07], "ICOBI": [0.142, 0.013]}}], "broken_back_bonds_in_the_cell": 18}, "levels_eV": {"work_function_before_and_after": {"r²SCAN+rVV10": [5.12, 6.74], "RPBE": [4.85, 6.41], "rev-vdW-DF2": [5.31, 6.82]}, "its_change": {"r²SCAN+rVV10": 1.62, "RPBE": 1.56, "rev-vdW-DF2": 1.51}}, "other_structures": {"others_that_r²SCAN+rVV10_relaxed_to_within_0.01_to_0.2_eV_a_cell": 8, "some_with_other_sites_or_bonds (which needn't be the next lowest)": [{"r²SCAN+rVV10_energy_above_this_one_eV_a_cell": 0.14, "added_atoms": "6 F bonded to 1 Au; 6 F bonded to 2 Au. Broken bonds of the surface's own: 10."}, {"r²SCAN+rVV10_energy_above_this_one_eV_a_cell": 1.22, "added_atoms": "10 F bonded to 2 Au; 2 F bonded to 3 Au. Broken bonds of the surface's own: 0."}]}, "structure": {"about": "Relaxed in r²SCAN+rVV10, in Cartesian Å, and without its 48 deepest atoms.", "cell": [[11.597, 0.0, 0.0], [0.0, 11.597, 0.0], [0.0, 0.0, 28.0]], "added": ["F 9.08 6.49 12.29", "F 10.74 0.53 12.23", "F 5.23 10.69 12.20", "F 7.61 0.43 12.13", "F 6.54 8.32 12.05", "F 8.94 9.63 11.96", "F 2.94 1.57 11.62", "F 0.01 4.36 11.61", "F 4.74 5.79 11.60", "F 0.08 7.90 11.53", "F 6.64 3.58 11.23", "F 2.17 9.80 11.21"], "others": ["Au 7.08 10.17 12.10", "Au 7.87 5.05 11.72", "Au 0.64 10.95 11.69", "Au 1.64 4.37 10.20", "Au 10.04 7.24 10.16", "Au 4.38 7.39 10.15", "Au 4.52 1.35 10.15", "Au 10.07 1.47 10.14", "Au 1.59 7.24 10.14", "Au 4.40 4.19 10.13", "Au 10.01 4.29 10.09", "Au 1.32 1.49 10.09", "Au 4.26 10.16 10.05", "Au 7.21 7.17 10.04", "Au 7.29 1.51 10.04", "Au 10.20 10.13 10.03", "Au 11.59 5.81 8.19", "Au 2.92 5.81 8.18", "Au 5.83 8.74 8.17", "Au 8.67 8.72 8.17", "Au 5.82 11.56 8.16", "Au 2.92 2.90 8.16", "Au 8.67 11.56 8.16", "Au 0.03 11.56 8.16", "Au 0.02 8.67 8.15", "Au 8.68 5.79 8.15", "Au 11.59 2.93 8.14", "Au 2.87 0.01 8.13", "Au 5.80 5.75 8.13", "Au 2.89 8.72 8.13", "Au 8.68 2.92 8.11", "Au 5.82 2.89 8.11"]}, "run_times": ["r²SCAN+rVV10 relaxation of the starting surface in our DFT code, with other functionals' single points (80 atoms): 1,830 s on 16 vCPUs (AMD EPYC).", "r²SCAN+rVV10 relaxations of a gas in our DFT code, with other functionals' single points, 8 runs (1 to 4 atoms): 29 to 3,376 s each on 8 vCPUs (AMD EPYC, AMD EPYC 9755).", "relaxations with the treatment undone, on the learned potential PET-MAD-S (1.6): 30 s on 32 vCPUs (AMD EPYC 9755).", "r²SCAN+rVV10 relaxations of the surfaces that products leave behind, in our DFT code, with other functionals' single points, 2 runs (79 to 89 atoms): 999 to 7,006 s each on 32 vCPUs (AMD EPYC, Intel Xeon 6975P-C).", "basin hopping on the learned potentials PET-MAD-XS and PET-MAD-S (1.6), 3 runs (92 atoms): 1,653 to 2,023 s each on 16 vCPUs (AMD EPYC, Intel Xeon).", "random changes to structures, with no calculation: 6 s on 4 vCPUs (AMD EPYC).", "relaxations with a learned potential, and not DFT, 4 runs (92 atoms): 2 to 11 s each on one shared H100.", "r²SCAN+rVV10 relaxations of a coverage's candidates in our DFT code, with other functionals' single points (92 atoms): 6,752 s on 32 vCPUs (AMD EPYC).", "a look for atoms to remove, on the learned potential PET-MAD-S (1.6): 86 s on 32 vCPUs (AMD EPYC 9755)."]}